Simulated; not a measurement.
{"material": "amorphous SiO₂/largely crystalline HfO₂ with an oxide layer of 50% U and 50% Zr", "family": "dipole layers between amorphous silica and largely crystalline hafnia", "design": {"dopant": "U", "codopant": "Zr", "share": 50}, "added_cations_1e14_per_cm2": {"U": 3.63, "Zr": 3.63}, "method": "Learned potentials made this structure. NEP89 quenched the two films, and PET-MAD relaxed them, and then, with every mass set to 25 u, melted the middle of the stack at 5000 K, held it at 3200 K for 4.5 ps, cooled it to 1400 K in 9 ps and then to 100 K, and relaxed it. r²SCAN at 500 eV (PAW, Γ point, dipole correction) then relaxed it for up to 12 steps, towards 0.12 eV/Å. Atoms tagged 0 stayed where the potentials put them, and those tagged 2 moved as one body. The undoped stacks' and crystalline oxides' values were calculated beforehand in the DFT code, with the same PAW files. A threshold shift is the vacuum step of a blank, which is the same stack with a layer of HfO₂, less this stack's.", "check_against_measurements": "This method missed its check: for six elements, differences between mean shifts were 0.32 V off, where 0.25 was allowed and predicting no change gives 0.44. That supports a large change's direction, and not its size. The other quantities are unchecked. No measured shift was compared for U. No measured shift was compared for Zr.", "limits": "There is no silicon channel, gate metal or fixed charge, and the layer was put at the interface by hand. The potentials have no explicit long-range electrostatics. PET-MAD's energies favour large dipoles more than r²SCAN's do, so it probably exaggerates differences between layers. The slab's free faces can set its gap. The melt's height is fixed by an assumed volume for each oxide, which the added thickness mostly repeats.", "note": "This is one small glass. Its step scatters from glass to glass by 0.6 to 1.2 V, depending on the layer, so only the mean of many is a prediction. A state's shares are as the DFT code divides it among the atoms, and another division would give other shares.", "zero_of_the_shifts": "The blank only adds HfO₂ to HfO₂, which should shift nothing, yet its vacuum step lies 0.26 ± 0.05 V from that of the stack with no layer, for an unknown cause. So the zero of these shifts is unsure by about that much, and those from the blank were mostly more negative than the measured ones. This layer's mean shift is negative from the blank and positive from the stack with no layer, so the calculation doesn't show which way it moves a threshold.", "threshold_shift_of_all_cells_V": {"mean": -0.184, "standard_error": 0.067, "cells": 123, "mean_from_the_stack_with_no_layer": 0.084}, "r2SCAN": {"vacuum_step_hafnia_less_silica_eV": -0.899, "slab_gap_eV": 1.315, "highest_filled_state_shares": {"O": 0.96, "Si": 0.0, "Hf": 0.04, "Zr": 0.0, "U": 0.0}, "lowest_empty_state_shares": {"O": 0.11, "Si": 0.0, "Hf": 0.0, "Zr": 0.0, "U": 0.88}, "threshold_shift_V": -0.728, "largest_force_left_eV_per_angstrom": 0.087, "dopants": {"U": {"effective_coordination_number": 3.74, "oxygen_bond_angstrom": 1.981, "share_of_its_oxygens_on_Si": 0.17, "share_of_its_oxygens_on_Hf": 0.44}, "Zr": {"effective_coordination_number": 4.82, "oxygen_bond_angstrom": 2.047, "share_of_its_oxygens_on_Si": 0.24, "share_of_its_oxygens_on_Hf": 0.47}}, "Si_O_Si_bridges": 44, "oxygens_on_one_Si": 8, "O_O_bonds": 0}, "structure_from_the_learned_potentials": {"cell_angstrom": [10.5, 10.5, 30.0], "elements": "O O O Si O Si Si Si O O O O O O Si O Si Si O O O O O O Si O Si O O Si Si Si O Si O O O Si Si O O O O O O O O Si O O O Si O Si O O O O O O Si O Si O Si O Si O Si O Si O O O O O O O Hf O O O O O O Hf Hf Hf O Hf O Hf O O Hf O O O O O O O O O O Hf O O Hf O O O O Hf O Hf Hf O O O O Hf O Hf O O Hf O O O Hf Hf O O Hf Hf Hf Hf O Hf Hf O O Hf O O O O O O O O Zr O Zr O O U U Zr O O Zr U O O U O O O O O", "tags": "1010001111111110011110001100010101011111001110111010111000000010011100001121121121221222111112221212112112221122111122222121122111112122222122211111111111111111111111111111", "positions_angstrom": [[4.34, 8.419, 10.871], [4.009, 0.845, 5.818], [6.588, 2.058, 12.664], [4.506, 9.771, 5.933], [3.148, 3.468, 6.285], [2.521, 4.906, 6.882], [2.653, 5.265, 9.753], [9.193, 2.912, 9.345], [3.94, 0.852, 12.92], [9.004, 5.854, 11.283], [6.659, 5.888, 18.616], [4.383, 3.336, 13.217], [1.153, 5.907, 10.108], [7.836, 8.007, 12.17], [4.98, 2.068, 12.371], [4.399, 2.02, 8.178], [7.486, 9.611, 6.124], [4.634, 1.022, 9.488], [9.386, 2.104, 13.011], [3.289, 0.144, 9.781], [1.186, 0.564, 13.733], [7.993, 0.663, 5.983], [10.472, 0.589, 6.367], [8.596, 8.468, 5.71], [2.966, 9.215, 10.478], [2.396, 5.198, 15.106], [9.773, 7.464, 6.266], [3.448, 8.718, 5.222], [9.188, 4.302, 8.395], [0.099, 1.845, 14.098], [3.411, 1.947, 6.88], [7.641, 6.41, 12.028], [0.634, 7.739, 5.376], [1.256, 3.194, 11.066], [2.069, 1.305, 7.539], [6.903, 2.105, 15.324], [10.162, 8.001, 10.444], [2.357, 0.598, 12.545], [0.009, 6.559, 11.174], [8.089, 0.112, 11.979], [2.666, 6.396, 6.174], [0.243, 10.16, 8.763], [6.286, 6.321, 11.133], [0.703, 4.228, 12.156], [1.794, 1.815, 11.692], [9.349, 5.873, 6.193], [5.794, 10.339, 9.478], [7.891, 9.362, 13.009], [1.987, 8.355, 9.516], [8.902, 1.745, 8.261], [4.884, 2.013, 10.753], [9.834, 4.478, 6.907], [3.838, 6.003, 10.53], [8.08, 1.743, 12.057], [0.175, 2.81, 9.94], [1.863, 9.152, 7.062], [10.144, 7.732, 7.843], [6.03, 9.548, 5.351], [9.42, 3.087, 6.101], [0.948, 4.583, 7.055], [9.185, 1.55, 6.661], [3.348, 5.159, 8.239], [5.061, 7.021, 10.378], [7.209, 9.273, 7.687], [2.166, 7.961, 5.947], [6.807, 9.99, 16.528], [0.372, 8.541, 9.103], [8.217, 2.572, 10.635], [1.078, 0.036, 7.423], [4.611, 9.432, 7.53], [5.838, 8.989, 8.485], [5.655, 7.423, 8.873], [3.93, 6.97, 16.832], [8.459, 0.903, 17.854], [1.748, 4.355, 24.726], [6.55, 9.455, 13.932], [8.553, 5.332, 20.282], [4.186, 0.846, 24.776], [10.238, 6.372, 19.696], [10.403, 4.948, 18.259], [1.783, 2.608, 22.769], [0.047, 10.105, 19.03], [1.746, 0.855, 24.722], [6.999, 7.85, 24.727], [1.16, 4.93, 20.559], [5.624, 4.349, 23.253], [0.376, 4.352, 23.251], [8.292, 6.098, 24.35], [7.544, 2.431, 19.773], [8.6, 3.892, 18.761], [5.765, 8.669, 18.534], [10.437, 0.711, 17.275], [0.235, 0.699, 21.17], [4.189, 4.348, 24.777], [5.624, 0.847, 23.254], [9.437, 0.851, 24.778], [9.313, 9.235, 13.88], [1.785, 9.6, 22.768], [1.615, 10.114, 16.608], [9.44, 4.35, 24.776], [5.371, 4.714, 15.866], [0.56, 7.809, 21.041], [9.755, 2.603, 22.96], [1.071, 3.08, 14.426], [3.216, 2.745, 19.867], [8.29, 9.598, 24.352], [9.76, 9.603, 22.963], [4.507, 2.598, 22.963], [2.627, 6.496, 20.715], [4.128, 2.1, 16.222], [7.034, 6.1, 22.767], [9.758, 6.1, 22.957], [2.784, 4.605, 17.755], [5.181, 2.558, 20.172], [5.817, 7.824, 21.125], [7.515, 5.393, 15.39], [8.289, 2.6, 24.353], [4.509, 9.597, 22.96], [7.035, 9.594, 22.77], [6.999, 4.352, 24.723], [1.748, 7.849, 24.72], [1.41, 9.666, 20.498], [1.785, 6.097, 22.764], [4.908, 5.365, 17.87], [4.271, 5.915, 19.787], [4.509, 6.098, 22.96], [0.373, 0.854, 23.253], [5.355, 0.723, 21.035], [1.656, 6.968, 18.889], [5.443, 3.462, 18.354], [4.921, 9.42, 20.166], [8.961, 0.868, 19.957], [9.44, 7.848, 24.773], [7.809, 9.801, 19.748], [0.376, 7.849, 23.248], [5.627, 7.847, 23.253], [3.04, 6.097, 24.349], [3.039, 2.599, 24.352], [4.189, 7.847, 24.777], [6.513, 6.022, 20.586], [3.04, 9.596, 24.351], [7.032, 2.598, 22.77], [6.996, 0.849, 24.723], [1.573, 3.499, 19.032], [3.198, 8.39, 20.83], [5.095, 7.069, 14.092], [9.653, 9.304, 16.531], [7.35, 5.659, 13.433], [10.112, 2.498, 19.064], [2.548, 3.754, 10.275], [7.118, 7.246, 16.123], [1.617, 1.96, 17.616], [2.046, 6.345, 16.936], [0.518, 6.776, 12.714], [0.598, 5.12, 14.001], [2.205, 9.64, 11.86], [8.963, 7.564, 18.67], [6.399, 1.792, 16.998], [5.119, 8.439, 15.215], [3.807, 3.734, 15.052], [2.36, 8.633, 14.559], [5.729, 4.273, 21.135], [3.145, 0.659, 17.436], [7.77, 8.866, 17.776], [7.804, 3.896, 16.981], [9.409, 5.07, 14.991], [0.558, 8.968, 14.9], [0.589, 7.028, 15.735], [4.326, 9.871, 16.15], [9.959, 1.245, 15.433], [5.313, 0.951, 18.407], [3.032, 10.29, 19.301]]}, "structure_after_r2SCAN": {"cell_angstrom": [10.5, 10.5, 30.0], "elements": "O O O Si O Si Si Si O O O O O O Si O Si Si O O O O O O Si O Si O O Si Si Si O Si O O O Si Si O O O O O O O O Si O O O Si O Si O O O O O O Si O Si O Si O Si O Si O Si O O O O O O O Hf O O O O O O Hf Hf Hf O Hf O Hf O O Hf O O O O O O O O O O Hf O O Hf O O O O Hf O Hf Hf O O O O Hf O Hf O O Hf O O O Hf Hf O O Hf Hf Hf Hf O Hf Hf O O Hf O O O O O O O O Zr O Zr O O U U Zr O O Zr U O O U O O O O O", "tags": "1010001111111110011110001100010101011111001110111010111000000010011100001121121121221222111112221212112112221122111122222121122111112122222122211111111111111111111111111111", "positions_angstrom": [[4.37, 8.391, 10.868], [4.009, 0.845, 5.818], [6.707, 1.929, 12.582], [4.506, 9.771, 5.933], [3.148, 3.468, 6.285], [2.521, 4.906, 6.882], [2.724, 5.239, 9.756], [9.241, 2.916, 9.317], [4.024, 0.87, 12.837], [9.111, 5.798, 11.15], [7.122, 5.682, 18.376], [4.57, 3.346, 13.09], [1.236, 5.901, 10.046], [8.039, 7.923, 12.144], [5.112, 2.036, 12.285], [4.399, 2.02, 8.178], [7.486, 9.611, 6.124], [4.662, 1.014, 9.462], [9.522, 2.047, 12.931], [3.322, 0.145, 9.809], [1.32, 0.55, 13.712], [7.993, 0.663, 5.983], [10.472, 0.589, 6.367], [8.596, 8.468, 5.71], [3.005, 9.197, 10.469], [2.619, 5.229, 14.908], [9.773, 7.464, 6.266], [3.448, 8.718, 5.222], [9.188, 4.302, 8.395], [0.243, 1.865, 14.014], [3.411, 1.947, 6.88], [7.767, 6.353, 11.91], [0.634, 7.739, 5.376], [1.302, 3.151, 10.98], [2.069, 1.305, 7.539], [7.104, 2.108, 15.091], [10.227, 7.993, 10.429], [2.446, 0.599, 12.481], [0.096, 6.533, 11.099], [8.283, 0.059, 11.832], [2.666, 6.396, 6.174], [0.243, 10.16, 8.763], [6.384, 6.339, 11.068], [0.72, 4.201, 12.038], [1.807, 1.764, 11.619], [9.349, 5.873, 6.193], [5.81, 10.326, 9.48], [8.127, 9.329, 12.888], [2.025, 8.368, 9.49], [8.902, 1.745, 8.261], [4.978, 2.031, 10.682], [9.834, 4.478, 6.907], [3.914, 5.953, 10.55], [8.214, 1.683, 11.985], [0.254, 2.776, 9.824], [1.863, 9.152, 7.062], [10.144, 7.732, 7.843], [6.03, 9.548, 5.351], [9.42, 3.087, 6.101], [0.948, 4.583, 7.055], [9.185, 1.55, 6.661], [3.348, 5.159, 8.239], [5.106, 7.002, 10.372], [7.209, 9.273, 7.687], [2.166, 7.961, 5.947], [7.138, 10.05, 16.321], [0.402, 8.545, 9.081], [8.307, 2.595, 10.626], [1.078, 0.036, 7.423], [4.611, 9.432, 7.53], [5.838, 8.989, 8.485], [5.655, 7.423, 8.873], [4.288, 6.989, 16.604], [8.782, 0.828, 17.699], [2.177, 4.506, 24.437], [6.777, 9.454, 13.795], [8.954, 5.435, 20.106], [4.616, 0.996, 24.487], [10.599, 6.476, 19.471], [10.696, 5.036, 18.041], [2.212, 2.759, 22.48], [0.34, 10.153, 18.829], [2.176, 1.005, 24.434], [7.429, 8.0, 24.438], [1.505, 5.043, 20.323], [6.054, 4.5, 22.964], [0.805, 4.502, 22.962], [8.722, 6.249, 24.062], [7.851, 2.512, 19.47], [8.878, 4.033, 18.544], [6.108, 8.662, 18.257], [10.798, 0.836, 17.125], [0.632, 0.858, 20.884], [4.619, 4.498, 24.488], [6.053, 0.998, 22.965], [9.866, 1.001, 24.49], [9.551, 9.256, 13.733], [2.214, 9.75, 22.48], [1.896, 10.221, 16.355], [9.869, 4.5, 24.487], [5.646, 4.698, 15.669], [0.98, 7.928, 20.758], [10.185, 2.753, 22.672], [1.282, 3.069, 14.262], [3.52, 2.889, 19.689], [8.72, 9.748, 24.063], [10.19, 9.754, 22.674], [4.937, 2.748, 22.674], [3.014, 6.627, 20.446], [4.456, 2.114, 16.009], [7.464, 6.251, 22.478], [10.188, 6.251, 22.668], [3.115, 4.669, 17.52], [5.483, 2.68, 19.99], [6.234, 7.956, 20.843], [7.701, 5.348, 15.195], [8.719, 2.75, 24.064], [4.938, 9.747, 22.672], [7.465, 9.745, 22.481], [7.428, 4.502, 24.434], [2.178, 7.999, 24.431], [1.796, 9.797, 20.258], [2.215, 6.247, 22.475], [5.252, 5.418, 17.679], [4.687, 6.06, 19.522], [4.939, 6.248, 22.671], [0.803, 1.004, 22.964], [5.714, 0.855, 20.794], [2.021, 7.03, 18.617], [5.678, 3.477, 18.12], [5.347, 9.539, 19.903], [9.27, 0.946, 19.752], [9.87, 7.998, 24.484], [8.019, 9.905, 19.581], [0.806, 8.0, 22.959], [6.057, 7.998, 22.964], [3.47, 6.248, 24.06], [3.468, 2.75, 24.063], [4.618, 7.998, 24.488], [6.945, 6.144, 20.336], [3.47, 9.747, 24.062], [7.462, 2.749, 22.481], [7.426, 0.999, 24.434], [1.888, 3.582, 18.814], [3.613, 8.493, 20.555], [5.315, 7.057, 13.897], [10.007, 9.328, 16.323], [7.497, 5.516, 13.263], [10.403, 2.556, 18.777], [2.627, 3.723, 10.265], [7.3, 7.203, 15.898], [1.988, 2.031, 17.428], [2.37, 6.412, 16.672], [0.633, 6.761, 12.633], [0.775, 5.092, 13.876], [2.273, 9.606, 11.875], [9.222, 7.674, 18.527], [6.721, 1.906, 16.812], [5.406, 8.392, 15.071], [4.038, 3.765, 14.911], [2.633, 8.456, 14.57], [6.123, 4.414, 20.858], [3.496, 0.688, 17.19], [8.099, 9.009, 17.601], [8.057, 3.774, 16.761], [9.606, 5.028, 14.864], [0.813, 8.922, 14.768], [0.744, 7.02, 15.626], [4.614, 9.86, 15.965], [10.087, 1.424, 15.393], [5.637, 0.96, 18.196], [3.388, 10.392, 19.061]]}, "run_times": ["melt and quench of 2 cells with the learned potential PET-MAD, 64 runs (172 atoms): 4,223 to 6,069 s each on 4 vCPUs (AMD EPYC).", "r²SCAN relaxation, 127 runs (172 atoms): 439 to 5,403 s each on 16 vCPUs (AMD EPYC, Intel Xeon).", "HSE06 single point, 4 runs (172 atoms): 706 to 1,193 s each on 16 vCPUs (AMD EPYC, Intel Xeon)."]}